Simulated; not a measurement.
{"formula": "TlFe2SnCl8", "space_group": "P1", "property": "relaxed structure and formation energy", "method": {"name": "r²SCAN+U+rVV10 (U = 2.5 eV on Fe)", "program": "our DFT code", "known_error": "On oxides and halides with a U in our tests, it missed measured formation enthalpies by 0.03 eV per atom and volumes by 2% on average. Its competing phases and elements may have used any of our builds. Put on one zero, their energies agreed within 0.13 meV per atom in nine of ten, but about one magnetic run in fifty ended in another state."}, "notes": ["A learned potential took the relaxation's first steps, and DFT finished it. No distortion of lower symmetry was looked for, except any that an order of spins or orbitals brings, so the crystal may be unstable against one.", "The values with spin–orbit coupling rest on a further run, with no atom moved and the spins started along c. All the others leave it out. In our tests on six compounds, our DFT code and VASP differed by 0.01 eV per atom on average in the coupling's effect on the formation energy.", "The hull is built from a list of measured and predicted phases of these elements, in the same method. Most of those were relaxed by a learned potential and then loosely by DFT, which in a few left the potential's cell as it was.", "The energies of the metals with a U, and of O₂, F₂ and Cl₂, each have a shift that is fitted to measured formation enthalpies.", "A label such as Fe1 counts that element's sites, in the structure's order.", "The formation energy is relative to hcp Tl, Fe's fitted energy, grey Sn and Cl₂'s fitted energy.", "Our list of phases has no other structure of this formula, so none was compared.", "Its gap is called direct or indirect in the zone of the magnetic cell, which is twice as large as the crystal's primitive cell and folds its bands.", "In our tests on five chlorides and bromides, the gap in r²SCAN with a U was up to 1.5 eV too narrow.", "r²SCAN+U+rVV10 can choose the wrong magnetic order, or give one to a crystal that really has none.", "With a U, an order of the d orbitals can distort a crystal far more than it really does."], "caution": "Some of these results are doubtful; see the notes after them.", "structure": {"cell": {"a": 6.654, "b": 6.719, "c": 8.648, "alpha": 87.76, "beta": 76.44, "gamma": 64.89}, "sites": [["Tl", "1a", 0, 0, 0], ["Fe", "1a", 0.5625, 0.7358, 0.2087], ["Fe", "1a", 0.655, 0.079, 0.6017], ["Sn", "1a", 0.0035, 0.4179, 0.5246], ["Cl", "1a", 0.2741, 0.2137, 0.7319], ["Cl", "1a", 0.3128, 0.607, 0.2044], ["Cl", "1a", 0.4521, 0.0592, 0.1065], ["Cl", "1a", 0.5724, 0.7716, 0.4659], ["Cl", "1a", 0.7091, 0.3608, 0.7486], ["Cl", "1a", 0.8139, 0.165, 0.3601], ["Cl", "1a", 0.9097, 0.5256, 0.0747], ["Cl", "1a", 0.9363, 0.7749, 0.6895]], "relaxed_in": "r²SCAN+U+rVV10 (U = 2.5 eV on Fe)", "before_relaxation": {"source": "a calculated one from the Alexandria database", "space_group": "C2/m", "cell": {"a": 13.082, "b": 7.481, "c": 7.876, "beta": 103.88}, "sites": [["Tl", "2a", 0, 0, 0], ["Fe", "4i", 0.1961, 0, 0.6479], ["Sn", "2d", 0, 0.5, 0.5], ["Cl", "4i", 0.1649, 0, 0.3611], ["Cl", "4i", 0.3727, 0, 0.7555], ["Cl", "8j", 0.1189, 0.2399, 0.745]]}}, "values": {"formation_energy_eV_per_atom": -1.106, "energy_above_hull_meV_per_atom": 108, "band_gap_eV": 1.59, "gap_is_direct": true, "least_direct_gap_eV": 1.59, "density_g_per_cm3": 3.51, "volume_Å3_per_atom": 28.3, "magnetic_order": "antiferromagnetic", "kind_of_order_is_decided_in_this_method": true, "net_moment_μB_per_formula_unit": 0.0, "formation_energy_with_spin_orbit_eV_per_atom": -1.088, "band_gap_with_spin_orbit_eV": 1.58, "dimensions_of_bonding": 3, "is_polar": true, "nearest_neighbours_Å": {"Fe–Cl": 2.18, "Sn–Cl": 2.56, "Tl–Cl": 3.12}, "neighbours": {"Tl": "9 Cl at 3.12 to 3.52 Å", "Fe1": "4 Cl at 2.18 to 2.27 Å [FeCl₄ tetrahedron, angles 108 to 114°]", "Fe2": "5 Cl at 2.28 to 2.72 Å [FeCl₅ trigonal bipyramid]", "Sn": "5 Cl at 2.56 to 3.06 Å [1 more Cl at 3.58 Å]", "Cl1, Cl5 and Cl8": "1 Fe at 2.30 to 2.51 Å, 1 Sn at 2.56 to 2.75 Å (Fe–Cl–Sn 98 to 110°) and 1 Tl at 3.28 to 3.45 Å", "Cl2": "1 Fe at 2.18 Å and 1 Tl at 3.34 Å (Fe–Cl–Tl 97°)", "Cl3 and Cl7": "1 Fe at 2.19 to 2.20 Å and 2 Tl at 3.38 to 3.52 Å", "Cl4": "2 Fe at 2.27 and 2.72 Å and 1 Sn at 2.99 Å", "Cl6": "1 Fe at 2.28 Å, 1 Sn at 3.06 Å and 1 Tl at 3.12 Å"}, "shortest_distances_of_other_pairs_Å": {"Fe–Sn": 3.83}, "lowest_mixture_of_other_formulas": [{"formula": "FeCl2", "space_group": "C2/m", "share_of_atoms": 0.5, "formation_energy_eV_per_atom": -1.217, "structure_is_from": "the Materials Project"}, {"formula": "Tl2SnCl6", "space_group": "Fm-3m", "share_of_atoms": 0.375, "formation_energy_eV_per_atom": -1.235, "structure_is_from": "the Materials Project"}, {"formula": "SnCl2", "space_group": "Pnma", "share_of_atoms": 0.125, "formation_energy_eV_per_atom": -1.144, "structure_is_from": "the Materials Project"}], "energy_above_that_mixture_meV_per_atom": 108}, "notes_on_the_results": {"notes": ["The crystal's relaxation moved far from the starting structure.", "The crystal's relaxation began in space group C2/m with 12 atoms in the primitive cell, and didn't keep that symmetry.", "Through its 9 Cl, Tl shares edges with 3 Fe and 1 Sn, and corners with 4 Tl, 3 Fe and 2 Sn. Through its 4 Cl, Fe1 shares edges with 2 Tl, and corners with 1 Tl, 1 Fe (Fe–Cl–Fe 128°) and 1 Sn. Through its 5 Cl, Fe2 shares edges with 1 Tl and 2 Sn, and corners with 2 Tl, 1 Fe (Fe–Cl–Fe 128°) and 1 Sn. Through its 5 Cl, Sn shares edges with 1 Tl and 2 Fe, and corners with 2 Tl and 2 Fe.", "Occupations of the d shells' natural orbitals, out of 1 for each spin, with U = 2.5 eV on Fe: Fe2, majority 1.00 × 3, 0.99 × 2 and minority 0.99, 0.12, 0.09, 0.07, 0.04; Fe1, majority 1.00 × 4, 0.99 and minority 0.26, 0.25, 0.22, 0.13 × 2.", "The electrons with a U may settle in several states, and this is the lowest that a search found in this cell. The orbitals with a U have less symmetry than the starting structure, and the atoms were free to follow."]}, "run_times": {"relaxation_and_ground_state": ["The learned potential PET-OMat, first guess at the structure, which DFT may not use (12 atoms): 13 s on 4 vCPUs (AMD EPYC).", "Our DFT code, r²SCAN+U+rVV10 single point, 5 runs (12 atoms): from 24 s (18 k-points, spin-polarised, light settings) to 50 s (3×3×3 k-mesh, spin-polarised) on 4 vCPUs, summing to 2.7 min.", "Our DFT code, r²SCAN+U+rVV10 single point, 59 runs: from 7 s (12 atoms, 32 k-points, spin-polarised, light settings) to 2.5 min (12 atoms, 90 k-points, spin-polarised, light settings) on 16 vCPUs, summing to 32 min.", "Our DFT code, r²SCAN+U+rVV10 search for the lowest filling of the orbitals, 6 runs (spin-polarised, light settings): from 42 s to 12 min (both of those: 12 atoms, 8 k-points) on 4 vCPUs, summing to 36 min.", "Our DFT code, r²SCAN+U+rVV10 search for the lowest filling of the orbitals (24 atoms, 6 k-points, spin-polarised, light settings): 23 s on 16 vCPUs (Intel Xeon).", "Our DFT code, r²SCAN+U+rVV10 relaxation, 23 runs (spin-polarised): from 28 s (12 atoms, 120 k-points, 2 steps) to 4.6 min (24 atoms, 60 k-points, 9 steps) on 16 vCPUs, summing to 39 min.", "Our DFT code, r²SCAN+U+rVV10 single point, 2 runs (12 atoms, spin-polarised, light settings): 45 s (72 k-points) and 49 s (100 k-points) on 16 vCPUs (Intel Xeon).", "Our DFT code, r²SCAN+U+rVV10 relaxation, 9 runs (spin-polarised): from 40 s (12 atoms, 120 k-points, 2 steps) to 11 min (24 atoms, 60 k-points, 9 steps) on 16 vCPUs (Intel Xeon), summing to 40 min.", "Our DFT code, r²SCAN+U+rVV10 single point, 3 runs: from 56 s (12 atoms, 32 k-points, light settings) to 1.8 min (24 atoms, 18 k-points, spin-polarised) on 4 vCPUs (Intel Xeon), summing to 4.0 min.", "Our DFT code, r²SCAN+U+rVV10 single point, 31 runs (spin-polarised): from 10 s (12 atoms, 32 k-points, light settings) to 50 s (24 atoms, 18 k-points) on 16 vCPUs (Intel Xeon), summing to 11 min.", "Our DFT code, r²SCAN+U+rVV10 single point with band energies, 3 runs (24 atoms, spin-polarised): from 25 s (12 k-points, bands at 14 k-points) to 3.2 min (64 k-points, bands at 95 k-points) on 16 vCPUs (Intel Xeon), summing to 4.7 min.", "Our DFT code, r²SCAN+U+rVV10+SOC single point with band energies (24 atoms, 12 k-points, bands at 14 k-points): 6.8 min on 16 vCPUs (Intel Xeon).", "Together these used 39 vCPU-hours."]}}